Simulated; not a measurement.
{"formula": "SrMnSi2O6", "space_group": "C2/c", "property": "effective masses", "method": {"name": "r²SCAN+U without spin–orbit coupling or phonons, as the bare bands' conductivity masses, averaged over each edge's carriers at 300 K", "program": "The DFT code and BoltzTraP2 26.3.1"}, "notes": ["A carrier's mass is the harmonic mean over directions.", "The distance to the next band is the least at one k-point, among the states within 0.1 eV of the edge.", "The moments are held in their order, which a real crystal may have lost at 300 K. Another order, even of nearly the same energy, can halve or double a heavy mass.", "Values are capped at 50 mₑ. A heavier mass is only rough, and the interpolation's noise can make it far too light.", "These masses can depend strongly on the U, and with the same U two codes differed by a quarter in one of our tests. Real carriers in such a crystal may hop as small polarons, which are left out.", "Coordinates of k are in the reciprocal axes of the conventional cell.", "The remaining notes are on the crystal's structure and ground state.", "In our tests on oxides of divalent Mn or Ni, the gap in r²SCAN with a U was mostly too narrow, by up to 1.8 eV.", "r²SCAN+U can choose the wrong magnetic order, or give one to a crystal that really has none."], "caution": "Some of these results are doubtful; see the notes after them.", "values": {"electron_mass_mₑ": 0.43, "electron_masses_by_direction_mₑ": {"at 22° from [10−1]": 0.41, "along b": 0.43, "at 13° from [101]": 0.44}, "electron_density_of_states_mass_mₑ": 0.42, "effective_density_of_conduction_states_at_300_K_per_cm3": 6.9e+18, "conduction_bottom_at": "Γ", "distance_to_the_next_conduction_band_of_its_spin_eV": 1.22, "hole_mass_mₑ": 7.8, "hole_masses_by_direction_mₑ": {"along a": 4.7, "along b": 5.9, "normal to the ab plane": "over 50"}, "hole_density_of_states_mass_mₑ": 20, "effective_density_of_valence_states_at_300_K_per_cm3": 2.2e+21, "valence_top_at": "near k = (1.06, 0.06, −0.31)", "distance_to_the_next_valence_band_of_its_spin_eV": 0.02}, "structure": {"cell": {"a": 9.997, "b": 9.431, "c": 5.293, "beta": 103.79}, "sites": [["Sr", "4e", 0, 0.194, 0.25], ["Mn", "4e", 0, 0.5971, 0.25], ["Si", "8f", 0.2164, 0.0897, 0.7801], ["O", "8f", 0.1186, 0.4156, 0.148], ["O", "8f", 0.1437, 0.2386, 0.701], ["O", "8f", 0.1557, 0.0159, 0.0186]], "relaxed_in": "r²SCAN+U (U = 1.7 eV on Mn)", "starting_structure": "a guess, made by putting other elements into another crystal's structure, and relaxing or resizing it with learned potentials"}, "ground_state": {"method": "r²SCAN+U", "program": "dft", "energy_above_hull_meV_per_atom": 0, "magnetic_order": "antiferromagnetic"}, "notes_on_the_results": {"notes": ["Holes, whose edge lies at a point near k = (1.06, 0.06, −0.31): 4.71 mₑ along a, 5.87 along b and 270 normal to the ab plane, with a harmonic mean of 7.76. Their density-of-states mass, with all bands and valleys, is 19.7 mₑ. At the edge's own wavevector, the next band of its spin lies 0.05 eV lower. Among the states within 0.1 eV of the edge, that vertical distance falls to about 0.02 eV."], "on_the_method": {"known_error": "We have no test on magnets or on bands as narrow as its holes', whose masses depend strongly on the functional and the U, and whose real carriers often hop as small polarons."}}, "run_times": {"this_property": ["r²SCAN+U single point with band energies, 6 runs (20 atoms, 180 k-points, spin-polarised): from 25 s (bands at 1 k-point) to 1.7 min (bands at 167 k-points) on 16 vCPUs, summing to 6.2 min.", "BoltzTraP2, band interpolation and Boltzmann transport (20 atoms, 6 bands, 505 irreducible k-points): 6 s on 4 vCPUs (Intel Xeon).", "Together these used 1.7 vCPU-hours."]}}